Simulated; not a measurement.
{"formula": "EuMg3SiN4", "space_group": "I4_1/a", "property": "refractive index and optical absorption", "method": {"name": "r²SCAN by independent particles, moved to HSE06's gap, without excitons, local fields, phonons or spin–orbit coupling", "program": "dft", "known_error": "We have no test on magnets, and in our tests on 54 other crystals with direct gaps over 1.2 eV, it missed the refractive index measured below the gap by 3% on average."}, "notes": ["The onsets share the error of HSE06's gap. In our tests on three rock-salt chalcogenides of divalent europium, HSE06's gap was 1 to 1.5 eV narrower than the measured one, and we have no test on its other compounds.", "The remaining notes are on the crystal's structure and ground state.", "r²SCAN can make the volume of a compound of divalent Eu 5% too small.", "r²SCAN puts europium's filled 4f states too high, so the real gap may be much wider than r²SCAN's.", "r²SCAN can choose the wrong magnetic order, or give one to a crystal that really has none."], "caution": "Some of these results are doubtful; see the notes after them.", "structure": {"origin_choice": 2, "cell": {"a": 11.492, "c": 13.536}, "sites": [["Eu", "16f", 0.2291, 0.0126, 0.4116], ["Mg", "16f", -0.003, 0.1146, 0.3209], ["Mg", "16f", 0.0185, 0.089, 0.0603], ["Mg", "16f", 0.0277, 0.0949, 0.5616], ["Si", "16f", 0.0382, 0.0711, 0.8045], ["N", "16f", 0.0399, 0.4006, 0.9151], ["N", "16f", 0.053, 0.4257, 0.6994], ["N", "16f", 0.0828, 0.4238, 0.1853], ["N", "16f", 0.0954, 0.4163, 0.4511]], "relaxed_in": "r²SCAN", "starting_structure": "a measured one from the Crystallography Open Database"}, "values": {"refractive_index_at_long_wavelengths": 2.2, "electronic_permittivity": 4.84, "refractive_index_at_589_nm": 2.46, "refractive_index_at_589_nm_by_polarisation": {"across c": 2.36, "along c": 2.65}, "birefringence_at_long_wavelengths": 0.051, "birefringence_at_589_nm": 0.294, "abbe_number": null, "onset_of_direct_absorption_at_1_per_μm_eV": 2.26, "onset_above_band_gap_eV": 0.13, "onset_of_direct_absorption_at_10_per_μm_eV": 2.37, "direct_absorption_at_589_nm_per_μm": 0, "efficiency_of_an_ideal_solar_cell_0.5_μm_thick_by_direct_absorption_percent": 16.5}, "ground_state": {"method": "r²SCAN", "program": "dft", "energy_above_hull_meV_per_atom": 0, "magnetic_order": "ferromagnetic"}, "notes_on_the_results": {"notes": ["Every transition is moved up by 1.67 eV, which makes the least direct gap 2.19 eV, as in HSE06. The band gap in HSE06 is 2.13 eV, and without phonons nothing is absorbed between the two.", "The transition across r²SCAN's least direct gap, at Γ, is forbidden or nearly so: its Kane energy 2|p|²/m is under 0.01 eV. The first transition at that point whose mean Kane energy is 1 eV or more lies 3.05 eV higher.", "The polarisations' onsets lie close together: their spread, from where one reaches 1 per μm to where all do, is 0.02 eV.", "Up to 9 eV, the mean ε₂, smoothed by 0.1 eV, has a peak of 2.6 at 2.5 eV.", "The mean index doesn't rise from 656 nm to 486, where it is 2.36 and 2.21, so it has no Abbe number.", "Sunlight (AM1.5G) offers 11.9 mA/cm² above the band gap of 2.13 eV, of which a film 500 nm thick on a mirror, with no reflection at its front, absorbs 9.8 by direct transitions. With only the radiative loss of a perfect absorber with that gap, a film's efficiency would be 16.5%. That is as uncertain as the absorption near the edge.", "The shift exceeds the gap that it corrects, so the strength of the absorption near the edge is uncertain. Where that absorption is strong, the index is uncertain too, even at long wavelengths. In a magnet one shift for all transitions is crude, and those within an ion's own shell, which colour many such crystals, are missing. r²SCAN misplaces the f levels of Eu, so the transitions from or to them are unreliable."]}, "run_times": {"this_property": ["HSE06 single point with band energies (72 atoms, 4 k-points, bands at 2 k-points, spin-polarised): 64 s on 32 vCPUs (AMD EPYC).", "r²SCAN single point with independent-particle optics (72 atoms, 4×4×4 k-mesh, 606 bands, k·p interpolation between the k-points, spin-polarised): 13 min on 16 vCPUs (Intel Xeon).", "r²SCAN single point with independent-particle optics (72 atoms, 4×4×4 k-mesh, 1 k-point for the optics, 185 empty bands, spin-polarised): 5.8 min on 16 vCPUs (Intel Xeon).", "Together these used 5.5 vCPU-hours."]}}